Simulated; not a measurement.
{"formula": "CrNi14Cu", "space_group": "P4/mmm", "property": "electric field gradients and quadrupole couplings", "method": {"name": "r²SCAN", "program": "our DFT code", "known_error": "In our tests on 74 crystals, none a known magnet or with a U, 83 quadrupole couplings lay typically 10% from the measured ones, but small ones can be far off, and in four salts with nearly degenerate d orbitals Fe's Mössbauer splittings were mostly 1.6 to 3 times too large."}, "notes": ["The gradients are for atoms at rest. Vzz is the tensor's principal value of largest size. A coupling is the size of eQVzz/h, for the isotope's tabulated quadrupole moment Q (Stone, IAEA, INDC(NDS)-0833, 2021). A site's number counts its element's sites in the structure's order.", "The gradient at Ni1, Ni3, Ni4 and Ni5 is less sure than the known error says. In our repeats of gradients over 0.3 × 10²¹ V/m² that passed our other checks, our DFT code's and VASP's sizes differed by over a quarter at 17 of 48 sites of Ni and 12 of 44 of Ir, against 4% of all others.", "The gradients are those of the magnetic state, whose order, uneven filling of the orbitals or slight distortion can give a site a gradient or an asymmetry that the structure's symmetry forbids. Where it makes a site's atoms differ, the largest is given. An NQR line leaves out the hyperfine field of that order, which would split it.", "The remaining notes are on the crystal's structure and ground state.", "r²SCAN puts the magnetic metals Cr, Fe and Co too low in energy beside many of their compounds, so one that has been made can seem unstable, most of all where that element is among its competing phases.", "r²SCAN can give a metal moments that are too large, or that the real one lacks, and can choose the wrong order."], "caution": "Some of these results are doubtful; see the notes after them.", "structure": {"cell": {"a": 4.945, "c": 7.007}, "sites": [["Cr", "1a", 0, 0, 0], ["Ni", "1b", 0, 0, 0.5], ["Ni", "1d", 0.5, 0.5, 0.5], ["Ni", "2e", 0, 0.5, 0.5], ["Ni", "2f", 0, 0.5, 0], ["Ni", "8r", 0.2501, 0.2501, 0.254], ["Cu", "1c", 0.5, 0.5, 0]], "relaxed_in": "r²SCAN", "starting_structure": "a calculated one from the Alexandria database"}, "values": {"sites": {"Cr": {"Vzz_1e21_V_per_m2": -0.42, "asymmetry": 0.0, "isotope": "53Cr", "quadrupole_coupling_size_MHz": 1.52, "highest_NQR_line_MHz": 0.758}, "Ni1": {"Vzz_1e21_V_per_m2": 2.6, "asymmetry": 0.0, "isotope": "61Ni", "quadrupole_coupling_size_MHz": 10.2, "highest_NQR_line_MHz": 5.09}, "Ni2": {"Vzz_1e21_V_per_m2": null}, "Ni3": {"Vzz_1e21_V_per_m2": -0.47, "asymmetry": 0.74, "isotope": "61Ni", "quadrupole_coupling_size_MHz": 1.82, "highest_NQR_line_MHz": 0.992}, "Ni4": {"Vzz_1e21_V_per_m2": 3.26, "asymmetry": 0.29, "isotope": "61Ni", "quadrupole_coupling_size_MHz": 12.8, "highest_NQR_line_MHz": 6.47}, "Ni5": {"Vzz_1e21_V_per_m2": 1.05, "asymmetry": 0.02, "isotope": "61Ni", "quadrupole_coupling_size_MHz": 4.09, "highest_NQR_line_MHz": 2.05}, "Cu": {"Vzz_1e21_V_per_m2": 0.02}}}, "ground_state": {"method": "r²SCAN", "program": "our DFT code", "energy_above_hull_meV_per_atom": 34, "magnetic_order": "ferrimagnetic", "kind_of_order_is_decided_in_this_method": false}, "notes_on_the_results": {"notes": ["In 10²¹ V/m², Vzz comes out as +0.15 (asymmetry 0.00) at Ni2. That isn't given as a value, since it changes much with the k-points.", "At Cu, a coarser mesh of k-points changes the gradient by 112%.", "By Löwdin's projections, Cu's d orbitals hold 9.75 electrons, and dxy + dx²−y² − (dxz + dyz)/2 − dz² is 0.00, with z along the axis of Vzz. These counts move charge from anions to cations, so they compare only between sites with like neighbours, and to about 0.03 electron. A positive imbalance makes Vzz more positive, but uneven p orbitals, which aren't counted, often outweigh it.", "At Cr, Ni1, Ni3, Ni4 and Ni5, a coarser mesh of k-points may change the gradient by up to a quarter, or by 0.04 × 10²¹ V/m² where it is small.", "At Cu the asymmetry comes out as 0.00, with Vzz along c, and 63Cu's coupling and highest NQR line as 0.128 and 0.064 MHz. Only Vzz is given as a value, and it shows only that the gradient is near zero, since in a metal so small a one may be mostly the k-mesh's noise.", "The remaining notes are on the crystal's structure and ground state.", "The magnetic order is undecided, since the lowest states are too close to rank with confidence."]}, "run_times": {"this_property": ["Our DFT code, r²SCAN single point with electric field gradients, 2 runs (16 atoms, spin-polarised): 81 s (490 k-points) and 2.4 min (1,134 k-points) on 16 vCPUs (Intel Xeon).", "Our DFT code, r²SCAN single point (16 atoms, 1,200 k-points, spin-polarised): 4.5 min on 16 vCPUs (Intel Xeon).", "Together these used 2.2 vCPU-hours."]}}